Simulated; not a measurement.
{"formula": "BaOsF6", "space_group": "R-3", "property": "Bader charges", "method": {"name": "r²SCAN, with Bader's analysis of the density", "program": "our DFT code", "known_error": "In our tests on over 100 crystals, our DFT code's and VASP's mean charges of an element differed by 0.01 e in the median, and by about 0.3 e at most, in perchlorates, where our DFT code's match a calculation with all the electrons."}, "notes": ["A Bader charge is not an oxidation state: in a salt it's usually smaller, and in an alloy it also counts how the atoms share the space.", "Our own script averages the atoms' charges, and gives any maximum of the density on a bond between two like atoms of a non-metal or metalloid to those atoms.", "The values leave out spin–orbit coupling.", "The remaining notes are on the crystal's structure and ground state.", "With spin–orbit coupling a gap in r²SCAN is usually too narrow, so it needn't be nearer the real one than the gap without.", "The magnetic orders were compared without spin–orbit coupling, which is strong on Os, and can change which is lowest.", "r²SCAN can choose the wrong magnetic order, or give one to a crystal that really has none."], "caution": "The crystal's structure or ground state is in some doubt; see the notes after the results.", "structure": {"cell": {"a": 7.445, "c": 7.173}, "sites": [["Ba", "3a", 0, 0, 0], ["Os", "3b", 0, 0, 0.5], ["F", "18f", 0.0706, 0.2363, 0.6621]], "relaxed_in": "r²SCAN", "starting_structure": "a calculated one from the Open Quantum Materials Database"}, "values": {"mean_charges_e": {"Ba": 1.79, "Os": 2.34, "F": -0.69}, "mean_basin_volumes_Å3": {"Ba": 23.0, "Os": 11.7, "F": 13.4}}, "ground_state": {"method": "r²SCAN", "program": "our DFT code", "energy_above_hull_meV_per_atom": 0, "magnetic_order": "ferromagnetic", "kind_of_order_is_decided_in_this_method": false}, "notes_on_the_results": {"notes": ["The remaining notes are on the crystal's structure and ground state.", "The magnetic order is undecided, since the lowest states are too close to rank with confidence.", "Without a U, the gap in r²SCAN of a compound with moments on an open d shell can be several times too narrow.", "By the formula's charges, its Os has four 5d electrons, and in an octahedron spin–orbit coupling usually leaves such an ion with no moment (J = 0). So the real crystal may well have no moments on Os, and no order of them. In our tests K₂OsBr₆ and Ba₂YIrO₆ kept their moments even with the coupling, though both are really non-magnetic (Warzanowski et al., doi:10.1103/PhysRevB.108.125120, 2023; and Hammerath et al., arXiv:1707.06027, 2017)."]}, "run_times": {"this_property": ["Our DFT code, r²SCAN single point with Bader charges (8 atoms, 432 k-points, spin-polarised): 32 s on 4 vCPUs (AMD EPYC)."]}}